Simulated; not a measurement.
{"reaction": "InH2(OEt) → InH2 + OEt", "what": "Loss of OEt from ethoxodihydridoindium as a radical, in the gas", "ligands": {"OEt": "ethoxo"}, "about": "Each species is calculated as one uncharged molecule in vacuum, in its lowest form found, whatever its form in a real solid, liquid or vapour. Molecules are chosen to fill series, and some have never been made.", "series": ["Loss of OEt from MH2(OEt) as a radical, in the gas", "Loss of X from InH2X as a radical, in the gas", "Loss of OEt from In(OEt)Z2 as a radical, in the gas"], "method": {"program": "The DFT code, in Gaussian basis sets, with all electrons and scalar relativity (X2C).", "structures": "Shapes, conformers and spins were searched with the learned potential OrbMol-v2. The lowest few of each spin were then relaxed in PBE0-D3(BJ), which also gave the harmonic vibrations. That used x2c-TZVPPall on C and H, and the energies' basis on other atoms.", "energies": "Single points on those structures, each with a search for lower electronic states, in x2c-TZVPPall (quadruple zeta from K on) with added diffuse functions, and with no counterpoise correction. Open shells are unrestricted, and so is a singlet where that lowers it. Each species has the spin that is lowest in ωB97M-V, which is the main method. ωB97M(2) is a double hybrid.", "CCSD(T)": "On restricted Hartree–Fock orbitals, in x2c-TZVPPall, plus MP2's change on going to x2c-QZVPPall with added diffuse functions. Hf to Hg instead have cc-pwCVTZ-PP and cc-pwCVQZ-PP, with core potentials. The valence is correlated, with any shells just under it, and the rest is frozen. It isn't extrapolated to a complete basis.", "thermal_terms": "An ideal gas at 1 bar, of rigid rotors with PBE0-D3(BJ)'s unscaled harmonic vibrations. The entropy of modes under about 100 cm⁻¹ is damped by Grimme's formula. Only one conformer counts, so entropies and free energies of floppy molecules are rough. All the methods share these terms, and the spin–orbit shift.", "charges_and_bond_orders": "Intrinsic charges and spin populations come from the DFT code's own form of intrinsic atomic orbitals, and bond orders are Wiberg–Mayer indices in similar orbitals.", "spin_orbit_coupling": "Its shift is that of self-consistent two-component PBE0, in a triple-zeta basis with spin–orbit core potentials on heavy atoms. A light degenerate radical has its first-order lowering instead, and a free F, Cl or Br atom has its hydride's shift plus that lowering (an atom's from the DFT code's built-in PBE atom)."}, "check_against_measurements": "This reaction counts as unchecked, as the check had too few cases like it. On 36 measured main-group bond enthalpies (nearly all to H, halogens or alkyls, and none of them to Ga or In), ωB97M-V is off by a mean of 10 kJ/mol (3.1%), and passes the marks that were set beforehand.", "check_of_the_search": "Of 139 random reactions that were searched again, with 2.5 times the effort and other random starts, 0 of 263 species and 2 of 32 saddles came out over 4 kJ/mol lower. The largest fall in a barrier was 41 kJ/mol (13%). The reaction enthalpies moved by a mean of 0.1 kJ/mol (0.04%). That leaves out 1 whose repeat hadn't ended.", "products_less_reactants": {"enthalpy_at_298_K_kJ_per_mol": {"ωB97M-V": 323.7, "PBE0-D3(BJ)": 307.0, "r²SCAN-D4": 305.7, "ωB97M(2)": 333.9, "CCSD(T)": 336.1}, "agreement": "The 5 values agree on its sign. They span 30 kJ/mol, or 9% of ωB97M-V's.", "its_parts_kJ_per_mol": {"ωB97M-V electronic energy": 341.1, "spin–orbit shift": -0.4, "PBE0-D3(BJ) zero-point energy": -21.1, "heating to 298 K": 4.1}, "PBE0-D3(BJ)_entropy_at_298_K_J_per_mol_K": 162, "ωB97M-V_Gibbs_energy_at_1_bar_kJ_per_mol": {"298 K": 275, "500 K": 242, "700 K": 209}, "D3(BJ)_dispersion's_part_of_PBE0's_value_kJ_per_mol": 6.1}, "the_broken_bond_in_PBE0-D3(BJ)": {"ligand": "OEt", "distances_Å": {"In–O": 1.989}, "bond_order": 0.8, "relaxed_force_constant_N_per_m": 287, "ligand's_intrinsic_charge_e": -0.49, "ligand's_Bader_charge_e": -0.66, "electronic_energy_to_part_the_unrelaxed_fragments_kJ_per_mol": 339, "their_relaxation_afterwards_kJ_per_mol": {"the rest": -8, "the ligand": -7}}, "ceilings_on_the_rate": {"method": "A rough ceiling, as no path was searched: the equilibrium constant, times the rate at which the two products would rejoin if every collision of hard spheres 5 Å across did so, and at most kT/h. A barrier to rejoining, a change of spin or the need to line up makes the real rate lower, perhaps by powers of ten. It's the forward rate alone, in the high-pressure limit, so a small molecule at a reactor's pressure can be far slower, and a surface far faster. The rates aren't checked against measurements, and an error of 10 kJ/mol changes one 8-fold at 300 °C. The methods share their entropies, whose error can be tenfold too, and isn't in the spread.", "200 °C": {"log10_of_the_rate_per_s": {"ωB97M-V": -17.4, "PBE0-D3(BJ)": -15.5, "r²SCAN-D4": -15.4, "ωB97M(2)": -18.5, "CCSD(T)": -18.7}, "spread_across_methods_in_powers_of_ten": 3.4, "in_ωB97M-V": {"set_by": "the products' parting", "ΔH_kJ_per_mol": 323, "log10_of_the_prefactor_of_exp(−ΔH/RT)_per_s": 18.3}}, "300 °C": {"log10_of_the_rate_per_s": {"ωB97M-V": -11.1, "PBE0-D3(BJ)": -9.6, "r²SCAN-D4": -9.5, "ωB97M(2)": -12.1, "CCSD(T)": -12.3}, "spread_across_methods_in_powers_of_ten": 2.8, "in_ωB97M-V": {"set_by": "the products' parting", "ΔH_kJ_per_mol": 323, "log10_of_the_prefactor_of_exp(−ΔH/RT)_per_s": 18.2}}, "400 °C": {"log10_of_the_rate_per_s": {"ωB97M-V": -6.8, "PBE0-D3(BJ)": -5.5, "r²SCAN-D4": -5.4, "ωB97M(2)": -7.6, "CCSD(T)": -7.7}, "spread_across_methods_in_powers_of_ten": 2.4, "in_ωB97M-V": {"set_by": "the products' parting", "ΔH_kJ_per_mol": 322, "log10_of_the_prefactor_of_exp(−ΔH/RT)_per_s": 18.2}}}, "species": [{"species": "InH2(OEt)", "name": "ethoxodihydridoindium", "formula": "C2H7InO", "spin": "singlet", "starts_relaxed": {"by the learned potential": 32, "by DFT, until clearly higher": 3}, "in_PBE0-D3(BJ)": {"bonds_to_the_centre": [{"ligand": "H", "count": 1, "distances_Å": {"In–H": 1.715}, "bond_order": 0.91, "relaxed_force_constant_N_per_m": 193, "ligand's_intrinsic_charge_e": -0.18}, {"ligand": "H", "count": 1, "distances_Å": {"In–H": 1.704}, "bond_order": 0.93, "relaxed_force_constant_N_per_m": 203, "ligand's_intrinsic_charge_e": -0.17}, {"ligand": "OEt", "count": 1, "distances_Å": {"In–O": 1.989}, "bond_order": 0.8, "relaxed_force_constant_N_per_m": 287, "ligand's_intrinsic_charge_e": -0.49}], "angles_degrees": {"H–In–H": [136], "H–In–O": [112]}, "centre's_charge_e": {"intrinsic": 0.84, "Bader": 1.32}, "dipole_moment_D": 1.55, "highest_filled_level_eV": -7.35, "orbital_gap_eV": 5.8, "zero_point_energy_kJ_per_mol": 213.7, "entropy_at_298_K_J_per_mol_K": 352, "strongest_harmonic_infrared_bands_[cm⁻¹,km/mol]": [[531, 318], [1144, 171], [1833, 110], [1876, 169], [2958, 70]], "atoms_Å": "In 0.000 0.000 0.000; H 0.011 1.641 0.498; H -1.056 -1.005 -0.883; C 2.530 -0.860 2.811; C 2.632 -0.392 1.374; O 1.638 -0.972 0.573; H 3.345 -0.452 3.414; H 2.574 -1.949 2.858; H 1.584 -0.539 3.255; H 2.594 0.708 1.348; H 3.611 -0.678 0.967"}}, {"species": "InH2", "name": "indium dihydride", "formula": "H2In", "spin": "doublet", "⟨S²⟩_in_ωB97M-V": 0.753, "starts_relaxed": {"by the learned potential": 8, "by DFT, until clearly higher": 3}, "in_PBE0-D3(BJ)": {"bonds_to_the_centre": [{"ligand": "H", "count": 2, "distances_Å": {"In–H": 1.758}, "bond_order": 0.94, "relaxed_force_constant_N_per_m": 160, "ligand's_intrinsic_charge_e": -0.17}], "angles_degrees": {"H–In–H": [121]}, "centre's_charge_e": {"intrinsic": 0.35, "Bader": 0.72}, "centre's_intrinsic_spin_population": 0.8, "dipole_moment_D": 0.42, "highest_filled_level_eV": -5.42, "orbital_gap_eV": 2.86, "zero_point_energy_kJ_per_mol": 23.4, "entropy_at_298_K_J_per_mol_K": 234, "strongest_harmonic_infrared_bands_[cm⁻¹,km/mol]": [[605, 144], [1625, 130], [1686, 473]], "atoms_Å": "In 0.000 0.000 0.000; H 0.752 0.451 -1.524; H 0.871 -0.969 1.181"}}, {"species": "OEt", "name": "ethoxyl radical", "formula": "C2H5O", "smiles": "CC[O]", "spin": "doublet", "⟨S²⟩_in_ωB97M-V": 0.754}], "run_times": ["search over shapes, conformers and spins, with the learned potential OrbMol-v2, 3 runs (3 to 11 atoms): 9 to 43 s each on 4 vCPUs (AMD EPYC).", "PBE0-D3(BJ) relaxations and vibrations, in the DFT code, 3 runs (3 to 11 atoms): 45 to 220 s each on 4 vCPUs (AMD EPYC).", "single points in four functionals, with PBE0's charges and bond orders, in the DFT code, 3 runs (3 to 11 atoms): 19 to 85 s each on 4 vCPUs (AMD EPYC).", "PBE0 single points without and with spin–orbit coupling, in the DFT code, 3 runs (3 to 11 atoms): 9 to 19 s each on 4 vCPUs (AMD EPYC, Intel Xeon).", "CCSD(T) in a triple-zeta basis, and MP2 in a quadruple-zeta one, in the DFT code (11 atoms): 34 s on 16 vCPUs (AMD EPYC).", "CCSD(T) in a triple-zeta basis, and MP2 in a quadruple-zeta one, in the DFT code (3 atoms): 17 s on 4 vCPUs (AMD EPYC).", "CCSD(T) in a triple-zeta basis, and MP2 in a quadruple-zeta one, in the DFT code (8 atoms): 27 s on 8 vCPUs (AMD EPYC).", "PBE0-D3(BJ) single points of the two unrelaxed fragments, in the DFT code (3 atoms): 10 s on 4 vCPUs (Intel Xeon)."]}